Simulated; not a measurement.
{"material": "ScPd₂Ga on In₂AsP(110)", "family": "metallic compounds on III–V and II–VI semiconductors", "design": {"semiconductor": "In2AsP", "face": "(110)", "contact": "ScPd2Ga"}, "name": "ScPd₂Ga on In₂AsP(110)", "semiconductor": "In2AsP", "semiconductor_face": "(110)", "contact": "ScPd2Ga", "contact_structure": "relaxed from COD 1523491", "contact_space_group": "Fm-3m", "spin": "none, so any magnetic order is left out", "terminating_element": null, "segregated_element": null, "method": "Periodic cells of alternating semiconductor and contact, each with two interfaces and its own orientation of the contact, which takes the strain. The learned potential PET-MAD chose each cell's endings and arrangement. Our DFT code then relaxed all but the semiconductor's middle in r²SCAN (PAW, 480 eV). A barrier joins r²SCAN's Fermi level to the bulk's HSE06 band edges through the electrostatic potential in that middle, with spin–orbit coupling in the valence edge. It and the interface energy are means of the cell's two interfaces. The interface energy is against the bulk semiconductor and the strained contact, whose strain energy is the learned potential's, at the chemical potentials given, which are in the middle of any range that is left free, and against the pure element for any added atoms. That with no reservoir has each cell at the potentials that favour it least, of those that the two crystals allow with the difference between the two mixed elements held as given. A relaxation has settled once its forces are under 0.12 eV/Å and the next step promises under 0.03 eV, or once they are under 0.35 eV/Å and two steps have gained under 0.03 eV.", "check_against_measurements": {"summary": "This method failed its comparison with measurements on such contacts. Against 47 published barriers of cleanly laid contacts on III–V crystals, nearly all pure metals and two on an antimony-covered face, it was 0.30 eV off (root mean square), and 0.19 eV too low on average. The difference between two contacts on one crystal was 0.22 eV off, which is worse than the 0.17 eV of predicting none, though the difference between two semiconductors under one metal did beat that. These compounds, the ordered alloys and interface energies are unchecked. So these values are this method's, and aren't known to be a real contact's.", "properties": {}}, "notes": ["arsenic's chemical potential is against its layers as r²SCAN relaxed them, which lie much further apart than in grey arsenic", "every interface is clean and at 0 K; the search lets the outer 3 to 4 Å of each crystal mix, which for a reactive metal can take up most or all of the contact, as that may be only 11 Å thick", "the search is short and can miss the lowest arrangement, and the barriers have no image lowering or band bending", "the k-mesh is shifted to leave out the zone's centre, so states at a band's very edge aren't sampled; a negative barrier means that the Fermi level lies in the band, and its size is rough", "VASP supplied the band edges' small steps from the k-mesh to the true extrema, and the spin–orbit shift", "the two mixed elements' chemical potentials differ as the energies of formation of InAs and InP do, or as nearly as the contact allows", "In₂AsP is an ordered crystal, which stands for the alloy with equal parts"], "caution": "Some of these results are doubtful; see the notes after them.", "electron_barrier_eV": -0.13, "hole_barrier_eV": 0.88, "hse06_band_gap_eV": 0.75, "interface_energy_J_per_m2": 0.15, "interface_energy_with_no_reservoir_J_per_m2": 1.06, "values_are": "means over the cells", "cells_without_a_result": 0, "barrier_standard_error_eV": 0.08, "barrier_standard_error_is": "from the 0.14 eV by which such a contact's cells usually scatter", "chemical_potentials_against_the_elements_eV": {"In": -0.37, "As": -0.39, "P": -0.37, "Sc": -1.2, "Pd": -0.6, "Ga": -1.2}, "cells": [{"contact_face": "(110)", "contact_strains_percent": [-5.2, -5.3], "area_angstrom2": 51.0, "formula": "As12Ga10In23P12Pd24Sc14", "electron_barrier_eV": -0.03, "hole_barrier_eV": 0.78, "interface_energy_J_per_m2": -0.22, "rough_electron_barriers_at_the_semiconductors_upper_and_lower_faces_from_the_field_in_its_middle_eV": [-0.16, 0.11], "k_mesh": [4, 4, 1], "largest_force_eV_per_angstrom": 0.048, "relaxation_settled": true, "thickest_mixed_layer_angstrom": 2.4, "contact_atoms": 48, "contact_atoms_over_3.6_angstrom_from_the_semiconductors": 27, "structure_from_the_learned_potential": {"lattice_angstrom": [[4.248, 6.001, 0.0], [-4.248, 6.001, 0.0], [-0.04, -5.483, 40.163]], "species": ["Ga", "Ga", "Pd", "Pd", "Sc", "Sc", "Pd", "Pd", "Pd", "Pd", "Pd", "In", "In", "Pd", "Sc", "Sc", "P", "Sc", "P", "As", "As", "In", "In", "In", "In", "P", "P", "As", "As", "In", "In", "In", "P", "In", "P", "As", "As", "In", "In", "In", "P", "In", "P", "As", "As", "In", "In", "In", "P", "In", "P", "In", "In", "As", "As", "P", "In", "P", "In", "In", "Sc", "As", "As", "Pd", "Pd", "Sc", "Sc", "Pd", "Ga", "Pd", "Ga", "Pd", "Pd", "Sc", "Sc", "Pd", "Pd", "Ga", "Ga", "Sc", "Sc", "Ga", "Ga", "Pd", "Pd", "Pd", "Pd", "Sc", "Sc", "Ga", "Ga", "Pd", "Pd", "Pd", "Pd"], "cartesian_positions_angstrom": [[-2.146, 6.804, -16.825], [2.14, 6.868, -16.257], [-0.024, 11.233, -16.52], [0.018, 5.344, -16.448], [-2.09, 3.698, -16.513], [2.051, 3.594, -16.303], [-0.14, 7.96, -15.616], [0.133, 1.826, -15.529], [-2.121, 5.874, -14.511], [2.11, 5.438, -14.138], [2.106, 8.172, -13.916], [0.223, 10.079, -13.906], [-0.236, 4.038, -13.892], [-2.122, 8.667, -13.642], [-0.196, 6.87, -12.72], [0.205, 0.868, -12.651], [2.117, 7.293, -11.663], [2.128, 4.569, -11.479], [-2.1, 7.795, -11.345], [-0.003, 10.605, -9.765], [0.02, 4.586, -9.762], [2.125, 8.946, -9.639], [-2.112, 8.98, -9.073], [0.061, 5.984, -7.513], [4.196, 5.991, -7.51], [2.127, 7.526, -7.467], [-2.116, 7.337, -7.247], [0.0, 10.502, -5.309], [0.0, 4.501, -5.309], [-2.124, 8.954, -5.309], [2.124, 8.954, -5.309], [0.0, 0.047, -3.186], [-2.124, 7.501, -3.186], [0.0, 6.048, -3.186], [2.124, 7.501, -3.186], [0.0, 10.502, -1.062], [0.0, 4.501, -1.062], [-2.124, 8.954, -1.062], [2.124, 8.954, -1.062], [0.0, 0.047, 1.062], [-2.124, 7.501, 1.062], [0.0, 6.048, 1.062], [2.124, 7.501, 1.062], [0.0, 10.502, 3.186], [0.0, 4.501, 3.186], [-2.124, 8.954, 3.186], [2.124, 8.954, 3.186], [0.0, 0.047, 5.309], [-2.124, 7.501, 5.309], [0.0, 6.048, 5.309], [2.124, 7.501, 5.309], [2.099, 2.985, 7.378], [2.139, 8.946, 7.416], [0.0, 10.473, 7.433], [-0.01, 4.53, 7.489], [-2.145, 7.465, 9.446], [4.196, 6.059, 9.497], [2.132, 7.567, 9.584], [0.03, 6.1, 9.613], [1.88, 2.599, 11.689], [-1.932, 2.961, 11.772], [0.358, 10.932, 11.907], [0.076, 4.735, 11.94], [-0.17, 8.938, 13.376], [-0.08, 1.068, 13.23], [2.27, 5.162, 13.466], [-2.612, 4.912, 14.338], [-0.086, 6.287, 14.388], [2.011, 7.963, 14.402], [-0.177, 3.55, 14.313], [-2.188, 7.786, 14.372], [2.105, 6.51, 16.488], [2.258, 3.892, 15.759], [-0.15, 8.079, 16.454], [0.148, 1.9, 16.507], [-2.068, 6.24, 16.741], [-2.075, 3.384, 16.75], [0.036, 4.867, 16.58], [0.033, 10.933, 16.862], [2.097, 4.734, 18.632], [-2.086, 4.82, 19.106], [2.141, 7.77, 18.83], [-2.116, 7.754, 18.957], [-0.02, 3.187, 19.037], [0.028, 9.251, 19.066], [0.023, 6.382, 18.826], [0.016, 0.323, 19.148], [0.114, 1.759, 21.639], [-0.209, 7.708, 21.556], [-0.016, 4.723, 21.262], [-0.084, 10.712, 21.344], [2.049, 6.26, 20.985], [-2.185, 5.897, 21.748], [-2.171, 3.082, 21.207], [2.086, 3.395, 20.949]]}, "structure_relaxed_in_r2scan": {"lattice_angstrom": [[4.248, 6.001, 0.0], [-4.248, 6.001, 0.0], [-0.04, -5.424, 40.189]], "species": ["Ga", "Ga", "Pd", "Pd", "Sc", "Sc", "Pd", "Pd", "Pd", "Pd", "Pd", "In", "In", "Pd", "Sc", "Sc", "P", "Sc", "P", "As", "As", "In", "In", "In", "In", "P", "P", "As", "As", "In", "In", "In", "P", "In", "P", "As", "As", "In", "In", "In", "P", "In", "P", "As", "As", "In", "In", "In", "P", "In", "P", "In", "In", "As", "As", "P", "In", "P", "In", "In", "Sc", "As", "As", "Pd", "Pd", "Sc", "Sc", "Pd", "Ga", "Pd", "Ga", "Pd", "Pd", "Sc", "Sc", "Pd", "Pd", "Ga", "Ga", "Sc", "Sc", "Ga", "Ga", "Pd", "Pd", "Pd", "Pd", "Sc", "Sc", "Ga", "Ga", "Pd", "Pd", "Pd", "Pd"], "cartesian_positions_angstrom": [[-2.141, 6.809, -16.84], [2.13, 6.868, -16.257], [-0.008, 11.271, -16.528], [0.006, 5.316, -16.501], [-2.109, 3.674, -16.523], [2.084, 3.558, -16.262], [-0.124, 7.892, -15.557], [0.118, 1.825, -15.506], [-2.118, 5.902, -14.524], [2.122, 5.433, -14.153], [2.114, 8.152, -13.859], [0.242, 10.072, -13.915], [-0.242, 4.05, -13.904], [-2.121, 8.681, -13.613], [-0.192, 6.878, -12.711], [0.198, 0.871, -12.667], [2.119, 7.27, -11.604], [2.115, 4.604, -11.485], [-2.11, 7.785, -11.335], [0.006, 10.611, -9.771], [-0.004, 4.596, -9.759], [2.121, 8.942, -9.634], [-2.119, 8.991, -9.086], [0.061, 5.991, -7.521], [4.193, 5.994, -7.523], [2.125, 7.528, -7.45], [-2.12, 7.349, -7.25], [0.0, 10.502, -5.309], [0.0, 4.501, -5.309], [-2.124, 8.954, -5.309], [2.124, 8.954, -5.309], [0.0, 0.047, -3.186], [-2.124, 7.501, -3.186], [0.0, 6.048, -3.186], [2.124, 7.501, -3.186], [0.0, 10.502, -1.062], [0.0, 4.501, -1.062], [-2.124, 8.954, -1.062], [2.124, 8.954, -1.062], [0.0, 0.047, 1.062], [-2.124, 7.501, 1.062], [0.0, 6.048, 1.062], [2.124, 7.501, 1.062], [0.0, 10.502, 3.186], [0.0, 4.501, 3.186], [-2.124, 8.954, 3.186], [2.124, 8.954, 3.186], [0.0, 0.047, 5.309], [-2.124, 7.501, 5.309], [0.0, 6.048, 5.309], [2.124, 7.501, 5.309], [2.095, 2.982, 7.386], [2.143, 8.942, 7.43], [-0.001, 10.469, 7.414], [-0.01, 4.537, 7.472], [-2.155, 7.457, 9.427], [4.195, 6.034, 9.504], [2.129, 7.553, 9.579], [0.011, 6.096, 9.619], [1.888, 2.568, 11.693], [-1.926, 2.922, 11.8], [0.382, 10.94, 11.912], [0.088, 4.687, 11.898], [-0.141, 8.931, 13.324], [-0.069, 1.052, 13.252], [2.26, 5.159, 13.438], [-2.572, 4.907, 14.331], [-0.073, 6.314, 14.389], [2.015, 7.969, 14.43], [-0.178, 3.554, 14.299], [-2.175, 7.805, 14.362], [2.12, 6.503, 16.504], [2.235, 3.904, 15.741], [-0.173, 8.076, 16.443], [0.153, 1.913, 16.471], [-2.096, 6.231, 16.802], [-2.091, 3.382, 16.809], [0.013, 4.881, 16.582], [0.028, 10.904, 16.853], [2.091, 4.74, 18.639], [-2.106, 4.833, 19.157], [2.12, 7.775, 18.864], [-2.11, 7.774, 18.954], [-0.02, 3.201, 19.053], [0.016, 9.241, 19.09], [0.013, 6.387, 18.797], [-0.004, 0.374, 19.068], [0.137, 1.763, 21.648], [-0.209, 7.72, 21.577], [-0.006, 4.74, 21.274], [-0.068, 10.735, 21.307], [2.068, 6.246, 20.985], [-2.167, 5.89, 21.817], [-2.154, 3.099, 21.237], [2.091, 3.398, 20.965]]}}, {"contact_face": "(100)", "contact_strains_percent": [0.6, -5.3], "area_angstrom2": 76.5, "formula": "As18Ga16In39P21Pd40Sc18", "electron_barrier_eV": -0.18, "hole_barrier_eV": 0.93, "interface_energy_J_per_m2": 0.54, "k_mesh": [4, 2, 1], "largest_force_eV_per_angstrom": 0.056, "relaxation_settled": true, "thickest_mixed_layer_angstrom": 2.1, "contact_atoms": 74, "contact_atoms_over_3.6_angstrom_from_the_semiconductors": 43, "structure_from_the_learned_potential": {"lattice_angstrom": [[0.0, 6.001, 0.0], [-12.744, 0.0, 0.0], [2.043, -2.94, 42.327]], "species": ["Ga", "Ga", "Ga", "Sc", "Ga", "Sc", "Sc", "Sc", "Pd", "Pd", "Pd", "Pd", "Pd", "Pd", "Pd", "In", "P", "In", "Pd", "In", "P", "P", "Sc", "In", "As", "As", "In", "As", "In", "P", "In", "In", "P", "In", "P", "As", "As", "As", "In", "In", "In", "In", "P", "In", "P", "In", "P", "As", "As", "As", "In", "In", "In", "In", "P", "In", "P", "In", "P", "As", "As", "As", "In", "In", "In", "In", "P", "In", "P", "In", "P", "In", "As", "In", "As", "In", "As", "In", "P", "In", "P", "P", "In", "In", "As", "In", "As", "As", "In", "Sc", "Pd", "Pd", "In", "In", "In", "P", "Pd", "P", "P", "Pd", "Pd", "Pd", "Pd", "Pd", "Sc", "Sc", "Sc", "Ga", "Sc", "Ga", "Ga", "Ga", "Pd", "Pd", "Pd", "Pd", "Pd", "Pd", "Pd", "Pd", "Sc", "Sc", "Sc", "Sc", "Ga", "Ga", "Ga", "Ga", "Pd", "Pd", "Pd", "Pd", "Pd", "Pd", "Pd", "Pd", "Sc", "Sc", "Sc", "Sc", "Ga", "Ga", "Ga", "Ga", "Pd", "Pd", "Pd", "Pd", "Pd", "Pd", "Pd", "Pd"], "cartesian_positions_angstrom": [[-2.747, 5.091, -15.43], [-5.971, 2.074, -15.202], [-12.535, 2.075, -15.321], [-12.501, 5.04, -15.402], [-9.12, 5.098, -15.107], [-9.134, 2.123, -14.896], [-3.075, 2.134, -15.026], [-5.667, 5.098, -14.927], [-10.999, 0.503, -13.728], [-7.476, 0.445, -13.6], [-1.27, 0.598, -13.734], [-1.36, 3.622, -13.565], [-11.174, 3.504, -13.57], [-7.203, 3.55, -13.338], [-4.939, 1.595, -12.903], [-3.5, 5.167, -12.619], [-2.673, 1.997, -12.268], [-9.316, 4.944, -12.139], [-9.31, 1.972, -11.951], [-12.648, 5.255, -11.865], [-11.667, 1.908, -11.882], [-6.937, 1.907, -11.612], [-6.327, 5.36, -11.267], [-2.165, 2.823, -9.802], [-4.232, 4.583, -9.737], [-8.425, 4.646, -9.535], [-10.486, 2.842, -9.572], [-12.72, 4.343, -9.452], [-6.344, 2.918, -9.315], [-2.142, 1.53, -7.532], [-4.168, 5.985, -7.47], [-0.045, 0.049, -7.444], [-10.648, 1.491, -7.415], [-8.539, 0.099, -7.368], [-6.327, 1.405, -7.337], [-8.496, 4.501, -5.309], [-4.248, 4.501, -5.309], [-12.744, 4.501, -5.309], [-10.62, 2.953, -5.309], [-6.372, 2.953, -5.309], [-2.124, 2.953, -5.309], [-8.496, 0.047, -3.186], [-10.62, 1.5, -3.186], [-4.248, 0.047, -3.186], [-6.372, 1.5, -3.186], [-12.744, 0.047, -3.186], [-2.124, 1.5, -3.186], [-8.496, 4.501, -1.062], [-4.248, 4.501, -1.062], [-12.744, 4.501, -1.062], [-10.62, 2.953, -1.062], [-6.372, 2.953, -1.062], [-2.124, 2.953, -1.062], [-8.496, 0.047, 1.062], [-10.62, 1.5, 1.062], [-4.248, 0.047, 1.062], [-6.372, 1.5, 1.062], [-12.744, 0.047, 1.062], [-2.124, 1.5, 1.062], [-8.496, 4.501, 3.186], [-4.248, 4.501, 3.186], [-12.744, 4.501, 3.186], [-10.62, 2.953, 3.186], [-6.372, 2.953, 3.186], [-2.124, 2.953, 3.186], [-8.496, 0.047, 5.309], [-10.62, 1.5, 5.309], [-4.248, 0.047, 5.309], [-6.372, 1.5, 5.309], [-12.744, 0.047, 5.309], [-2.124, 1.5, 5.309], [-2.137, 2.987, 7.369], [-12.724, 4.472, 7.412], [-6.398, 2.946, 7.424], [-4.271, 4.502, 7.443], [-10.596, 2.938, 7.442], [-8.504, 4.515, 7.49], [-12.719, 0.081, 9.457], [-2.086, 1.523, 9.46], [-4.219, 0.106, 9.522], [-6.416, 1.437, 9.539], [-10.616, 1.524, 9.628], [-8.55, 5.985, 9.677], [-1.997, 3.04, 11.506], [-4.201, 4.491, 11.581], [-6.308, 2.897, 11.594], [-12.639, 4.727, 11.71], [-8.539, 4.457, 11.946], [-10.991, 2.492, 12.015], [-10.772, 5.09, 13.662], [-8.758, 2.267, 13.622], [-1.016, 5.305, 13.88], [-1.202, 1.958, 13.967], [-7.167, 5.52, 13.965], [-3.772, 5.192, 14.074], [-6.384, 2.118, 14.037], [-11.257, 2.276, 14.929], [-9.494, 0.681, 15.296], [-12.547, 4.17, 15.504], [-5.544, 3.681, 15.661], [-5.394, 0.618, 15.734], [-2.365, 3.704, 15.938], [-8.863, 4.144, 15.691], [-2.384, 0.611, 16.019], [-7.592, 1.98, 16.606], [-10.723, 5.245, 17.134], [-0.571, 2.185, 17.24], [-3.964, 2.169, 17.311], [-4.038, 5.112, 17.574], [-10.439, 2.193, 17.433], [-7.161, 5.101, 17.227], [-0.86, 5.186, 17.629], [-8.853, 3.701, 18.668], [-5.891, 0.709, 18.686], [-2.256, 3.592, 19.066], [-11.902, 0.693, 19.121], [-11.9, 3.701, 19.17], [-8.824, 0.661, 18.889], [-5.928, 3.426, 18.62], [-2.31, 0.736, 19.068], [-0.805, 5.182, 20.759], [-10.205, 2.207, 20.641], [-7.182, 5.091, 20.46], [-4.214, 2.17, 20.396], [-10.221, 5.172, 20.624], [-7.25, 2.138, 20.53], [-4.128, 5.165, 20.496], [-0.732, 2.176, 20.728], [-8.624, 0.628, 22.259], [-5.664, 3.644, 22.221], [-2.646, 0.702, 22.118], [-11.755, 3.704, 22.312], [-11.75, 0.666, 22.271], [-8.618, 3.66, 22.352], [-5.676, 0.635, 22.176], [-2.644, 3.636, 22.117], [-0.862, 2.172, 23.683], [-10.2, 5.18, 23.985], [-7.089, 2.121, 23.987], [-4.086, 5.173, 23.867], [-10.251, 2.162, 23.939], [-7.066, 5.147, 24.03], [-4.071, 2.16, 23.866], [-0.931, 5.163, 23.7], [-8.593, 3.668, 25.66], [-5.439, 0.703, 25.772], [-2.418, 3.657, 25.415], [-12.141, 0.602, 25.322], [-12.133, 3.739, 25.385], [-8.57, 0.613, 25.705], [-5.453, 3.623, 25.71], [-2.424, 0.67, 25.423]]}, "structure_relaxed_in_r2scan": {"lattice_angstrom": [[0.0, 6.001, 0.0], [-12.744, 0.0, 0.0], [2.126, -2.88, 42.394]], "species": ["Ga", "Ga", "Ga", "Sc", "Ga", "Sc", "Sc", "Sc", "Pd", "Pd", "Pd", "Pd", "Pd", "Pd", "Pd", "In", "P", "In", "Pd", "In", "P", "P", "Sc", "In", "As", "As", "In", "As", "In", "P", "In", "In", "P", "In", "P", "As", "As", "As", "In", "In", "In", "In", "P", "In", "P", "In", "P", "As", "As", "As", "In", "In", "In", "In", "P", "In", "P", "In", "P", "As", "As", "As", "In", "In", "In", "In", "P", "In", "P", "In", "P", "In", "As", "In", "As", "In", "As", "In", "P", "In", "P", "P", "In", "In", "As", "In", "As", "As", "In", "Sc", "Pd", "Pd", "In", "In", "In", "P", "Pd", "P", "P", "Pd", "Pd", "Pd", "Pd", "Pd", "Sc", "Sc", "Sc", "Ga", "Sc", "Ga", "Ga", "Ga", "Pd", "Pd", "Pd", "Pd", "Pd", "Pd", "Pd", "Pd", "Sc", "Sc", "Sc", "Sc", "Ga", "Ga", "Ga", "Ga", "Pd", "Pd", "Pd", "Pd", "Pd", "Pd", "Pd", "Pd", "Sc", "Sc", "Sc", "Sc", "Ga", "Ga", "Ga", "Ga", "Pd", "Pd", "Pd", "Pd", "Pd", "Pd", "Pd", "Pd"], "cartesian_positions_angstrom": [[-2.88, 5.133, -15.526], [-5.921, 2.029, -15.186], [-12.642, 1.952, -15.26], [-12.689, 4.883, -15.321], [-9.126, 5.016, -15.044], [-9.196, 2.039, -14.986], [-2.998, 2.236, -14.918], [-5.667, 4.999, -14.848], [-11.063, 0.455, -13.775], [-7.461, 0.514, -13.612], [-1.479, 0.354, -13.729], [-1.048, 3.203, -13.04], [-11.07, 3.504, -13.684], [-7.415, 3.495, -13.435], [-5.028, 2.079, -12.8], [-3.495, 4.629, -12.716], [-2.796, 1.752, -12.149], [-9.328, 5.005, -12.117], [-9.424, 1.901, -11.956], [-12.629, 5.366, -11.805], [-11.82, 1.95, -11.904], [-7.063, 1.824, -11.548], [-6.191, 5.356, -11.363], [-2.151, 2.805, -9.801], [-4.205, 4.581, -9.718], [-8.403, 4.665, -9.568], [-10.467, 2.829, -9.615], [-12.694, 4.33, -9.433], [-6.33, 2.954, -9.347], [-2.117, 1.529, -7.505], [-4.161, 6.002, -7.47], [-0.012, 0.05, -7.454], [-10.621, 1.503, -7.416], [-8.506, 0.106, -7.398], [-6.314, 1.44, -7.348], [-8.496, 4.501, -5.309], [-4.248, 4.501, -5.309], [-12.744, 4.501, -5.309], [-10.62, 2.953, -5.309], [-6.372, 2.953, -5.309], [-2.124, 2.953, -5.309], [-8.496, 0.047, -3.186], [-10.62, 1.5, -3.186], [-4.248, 0.047, -3.186], [-6.372, 1.5, -3.186], [-12.744, 0.047, -3.186], [-2.124, 1.5, -3.186], [-8.496, 4.501, -1.062], [-4.248, 4.501, -1.062], [-12.744, 4.501, -1.062], [-10.62, 2.953, -1.062], [-6.372, 2.953, -1.062], [-2.124, 2.953, -1.062], [-8.496, 0.047, 1.062], [-10.62, 1.5, 1.062], [-4.248, 0.047, 1.062], [-6.372, 1.5, 1.062], [-12.744, 0.047, 1.062], [-2.124, 1.5, 1.062], [-8.496, 4.501, 3.186], [-4.248, 4.501, 3.186], [-12.744, 4.501, 3.186], [-10.62, 2.953, 3.186], [-6.372, 2.953, 3.186], [-2.124, 2.953, 3.186], [-8.496, 0.047, 5.309], [-10.62, 1.5, 5.309], [-4.248, 0.047, 5.309], [-6.372, 1.5, 5.309], [-12.744, 0.047, 5.309], [-2.124, 1.5, 5.309], [-2.157, 2.978, 7.391], [-12.741, 4.457, 7.388], [-6.398, 2.935, 7.445], [-4.279, 4.507, 7.441], [-10.596, 2.942, 7.449], [-8.502, 4.51, 7.471], [-12.742, 0.087, 9.414], [-2.105, 1.532, 9.487], [-4.212, 0.074, 9.559], [-6.419, 1.406, 9.535], [-10.632, 1.511, 9.595], [-8.574, 5.966, 9.678], [-1.942, 2.997, 11.61], [-4.19, 4.434, 11.604], [-6.328, 2.878, 11.587], [-12.579, 4.748, 11.66], [-8.51, 4.48, 11.958], [-11.234, 2.296, 12.023], [-10.805, 4.945, 13.632], [-8.911, 2.374, 13.48], [-1.159, 4.983, 13.779], [-0.974, 1.693, 13.95], [-7.061, 5.454, 13.946], [-3.859, 5.16, 14.125], [-6.497, 2.094, 14.022], [-11.211, 2.402, 15.092], [-9.567, 0.657, 15.04], [-12.587, 4.28, 15.559], [-5.6, 3.641, 15.7], [-5.419, 0.639, 15.782], [-2.378, 3.693, 15.951], [-8.827, 4.147, 15.667], [-2.374, 0.607, 16.002], [-7.735, 1.898, 16.451], [-10.669, 5.38, 17.058], [-0.549, 2.226, 17.229], [-3.96, 2.172, 17.29], [-4.052, 5.093, 17.533], [-10.455, 2.29, 17.522], [-7.176, 5.113, 17.212], [-0.786, 5.234, 17.618], [-8.869, 3.784, 18.715], [-5.886, 0.683, 18.695], [-2.229, 3.661, 19.074], [-11.883, 0.747, 19.186], [-11.857, 3.77, 19.234], [-8.8, 0.732, 18.862], [-5.986, 3.388, 18.594], [-2.297, 0.762, 19.023], [-0.799, 5.237, 20.805], [-10.158, 2.25, 20.685], [-7.168, 5.114, 20.469], [-4.218, 2.195, 20.354], [-10.173, 5.226, 20.658], [-7.219, 2.157, 20.538], [-4.121, 5.192, 20.476], [-0.731, 2.232, 20.718], [-8.556, 0.657, 22.28], [-5.658, 3.677, 22.247], [-2.691, 0.755, 22.118], [-11.71, 3.741, 22.343], [-11.711, 0.712, 22.312], [-8.55, 3.666, 22.428], [-5.655, 0.663, 22.21], [-2.686, 3.676, 22.127], [-0.866, 2.206, 23.669], [-10.153, 5.21, 24.044], [-7.034, 2.127, 24.091], [-4.083, 5.202, 23.914], [-10.235, 2.192, 24.018], [-7.051, 5.143, 24.176], [-4.017, 2.199, 23.944], [-0.955, 5.182, 23.741], [-8.659, 3.613, 25.732], [-5.362, 0.704, 25.832], [-2.375, 3.735, 25.466], [-12.133, 0.636, 25.298], [-12.109, 3.781, 25.394], [-8.608, 0.654, 25.754], [-5.361, 3.596, 25.806], [-2.382, 0.684, 25.469]]}}, {"contact_face": "(110)", "contact_strains_percent": [-5.2, -5.3], "area_angstrom2": 76.5, "formula": "As18Ga16In35P18Pd36Sc20", "electron_barrier_eV": -0.19, "hole_barrier_eV": 0.95, "interface_energy_J_per_m2": 0.11, "rough_electron_barriers_at_the_semiconductors_upper_and_lower_faces_from_the_field_in_its_middle_eV": [-0.04, -0.35], "k_mesh": [4, 4, 1], "largest_force_eV_per_angstrom": 0.061, "relaxation_settled": true, "thickest_mixed_layer_angstrom": 2.8, "contact_atoms": 72, "contact_atoms_over_3.6_angstrom_from_the_semiconductors": 40, "structure_from_the_learned_potential": {"lattice_angstrom": [[4.248, 6.001, 0.0], [-8.496, 6.001, 0.0], [0.237, -1.507, 39.878]], "species": ["Ga", "Pd", "Ga", "Pd", "Pd", "Ga", "Sc", "Sc", "Pd", "Sc", "Pd", "Pd", "Ga", "Pd", "Pd", "Ga", "Pd", "Sc", "Ga", "Pd", "Pd", "Pd", "Sc", "Sc", "P", "In", "Pd", "In", "P", "P", "Sc", "As", "In", "As", "As", "In", "In", "P", "In", "In", "In", "P", "P", "As", "As", "As", "In", "In", "In", "In", "P", "In", "P", "In", "P", "As", "As", "As", "In", "In", "In", "In", "P", "In", "P", "In", "P", "As", "As", "As", "In", "In", "In", "In", "P", "In", "P", "In", "P", "As", "In", "In", "In", "As", "As", "In", "P", "In", "P", "P", "In", "Sc", "As", "In", "Sc", "In", "As", "Pd", "Sc", "Pd", "Pd", "Sc", "Ga", "Pd", "In", "Pd", "As", "Pd", "Pd", "Sc", "Sc", "Sc", "Pd", "Pd", "Ga", "Pd", "Ga", "Ga", "Pd", "Sc", "Sc", "Sc", "Pd", "Pd", "Pd", "Pd", "Pd", "Pd", "Ga", "Ga", "Ga", "Sc", "Sc", "Sc", "Pd", "Pd", "Pd", "Pd", "Pd", "Pd", "Ga", "Ga", "Ga"], "cartesian_positions_angstrom": [[0.519, 0.887, -16.737], [-5.8, 5.388, -16.761], [-2.323, 8.915, -16.693], [1.142, 3.439, -16.619], [-3.154, 6.352, -16.637], [-1.016, 4.836, -16.389], [-3.593, 3.654, -16.681], [-5.106, 8.235, -16.496], [-0.402, 7.272, -16.296], [2.177, 5.935, -16.205], [-1.159, 2.41, -15.507], [-3.857, 10.598, -15.334], [-4.847, 6.073, -14.578], [-7.106, 7.372, -14.486], [0.295, 5.227, -14.178], [2.428, 3.763, -14.248], [-1.06, 9.62, -14.425], [-2.124, 7.083, -14.167], [0.944, 7.865, -14.168], [-2.517, 4.452, -14.168], [3.04, 6.219, -13.587], [-4.7, 7.973, -12.957], [-0.501, 2.793, -12.876], [-7.33, 5.586, -12.4], [-2.598, 9.064, -12.511], [-3.934, 5.396, -12.021], [-0.375, 8.271, -12.011], [-0.925, 5.708, -11.754], [-6.743, 8.079, -11.713], [1.887, 7.352, -11.614], [2.076, 4.729, -11.468], [-4.24, 10.631, -9.756], [-2.104, 8.957, -9.753], [-4.194, 4.494, -9.566], [0.057, 4.483, -9.524], [-2.074, 2.85, -9.504], [-6.222, 8.798, -9.285], [-2.132, 7.58, -7.54], [4.196, 5.966, -7.478], [-0.056, 6.086, -7.41], [-4.159, 6.039, -7.42], [2.114, 7.455, -7.391], [-6.362, 7.349, -7.303], [-4.248, 4.501, -5.309], [-4.248, 10.502, -5.309], [0.0, 4.501, -5.309], [-2.124, 8.954, -5.309], [-6.372, 8.954, -5.309], [-2.124, 2.953, -5.309], [-4.248, 6.048, -3.186], [-2.124, 7.501, -3.186], [0.0, 0.047, -3.186], [-6.372, 7.501, -3.186], [0.0, 6.048, -3.186], [-2.124, 1.5, -3.186], [-4.248, 4.501, -1.062], [-4.248, 10.502, -1.062], [0.0, 4.501, -1.062], [-2.124, 8.954, -1.062], [-6.372, 8.954, -1.062], [-2.124, 2.953, -1.062], [-4.248, 6.048, 1.062], [-2.124, 7.501, 1.062], [0.0, 0.047, 1.062], [-6.372, 7.501, 1.062], [0.0, 6.048, 1.062], [-2.124, 1.5, 1.062], [-4.248, 4.501, 3.186], [-4.248, 10.502, 3.186], [0.0, 4.501, 3.186], [-2.124, 8.954, 3.186], [-6.372, 8.954, 3.186], [-2.124, 2.953, 3.186], [-4.248, 6.048, 5.309], [-2.124, 7.501, 5.309], [0.0, 0.047, 5.309], [-6.372, 7.501, 5.309], [0.0, 6.048, 5.309], [-2.124, 1.5, 5.309], [0.025, 4.315, 7.273], [-6.213, 8.953, 7.4], [-2.19, 2.903, 7.422], [-2.183, 9.007, 7.438], [-4.255, 4.508, 7.454], [-4.246, 10.648, 7.612], [-0.031, 6.053, 9.109], [-6.361, 7.445, 9.455], [-4.232, 6.014, 9.61], [-2.106, 7.539, 9.622], [2.003, 7.543, 9.612], [-4.253, 11.982, 10.061], [-1.871, 3.275, 11.472], [0.332, 4.849, 11.52], [-3.238, 9.553, 11.613], [-0.43, 7.733, 11.658], [-6.484, 8.591, 11.712], [-4.376, 4.424, 11.791], [0.049, 1.033, 12.792], [2.313, 5.255, 13.442], [1.711, 7.853, 13.67], [-0.368, 6.001, 13.711], [-5.582, 6.1, 13.571], [-2.581, 7.315, 13.758], [-4.741, 8.748, 13.774], [-0.381, 3.418, 13.992], [-3.08, 4.734, 13.978], [-3.637, 11.03, 14.313], [-0.521, 8.237, 15.209], [-4.187, 6.808, 15.709], [-0.258, 1.282, 15.872], [-2.882, 9.116, 16.186], [-1.687, 5.811, 16.19], [3.278, 4.815, 16.497], [-2.247, 3.093, 16.202], [-5.984, 8.414, 16.24], [0.511, 4.034, 16.409], [1.208, 6.454, 16.045], [-4.471, 4.454, 16.31], [-6.685, 5.777, 16.517], [1.85, 4.328, 18.798], [0.287, 8.358, 18.151], [-5.125, 6.47, 18.55], [-4.389, 8.979, 18.598], [2.562, 6.903, 18.374], [-3.013, 4.891, 18.597], [-1.717, 9.946, 18.741], [1.059, 1.848, 18.379], [-0.269, 5.868, 18.586], [-0.975, 3.364, 18.443], [-2.381, 7.392, 18.695], [-3.806, 11.454, 18.771], [-1.444, 5.166, 21.009], [-3.09, 9.318, 21.129], [-0.224, 1.608, 20.968], [0.902, 4.043, 21.554], [-0.906, 7.827, 20.809], [-6.47, 5.926, 21.005], [3.439, 5.016, 21.029], [-2.527, 2.786, 20.468], [-3.666, 6.754, 20.932], [-4.443, 4.339, 20.887], [-5.826, 8.372, 20.857], [1.239, 6.382, 20.792]]}, "structure_relaxed_in_r2scan": {"lattice_angstrom": [[4.248, 6.001, 0.0], [-8.496, 6.001, 0.0], [0.214, -1.51, 39.9]], "species": ["Ga", "Pd", "Ga", "Pd", "Pd", "Ga", "Sc", "Sc", "Pd", "Sc", "Pd", "Pd", "Ga", "Pd", "Pd", "Ga", "Pd", "Sc", "Ga", "Pd", "Pd", "Pd", "Sc", "Sc", "P", "In", "Pd", "In", "P", "P", "Sc", "As", "In", "As", "As", "In", "In", "P", "In", "In", "In", "P", "P", "As", "As", "As", "In", "In", "In", "In", "P", "In", "P", "In", "P", "As", "As", "As", "In", "In", "In", "In", "P", "In", "P", "In", "P", "As", "As", "As", "In", "In", "In", "In", "P", "In", "P", "In", "P", "As", "In", "In", "In", "As", "As", "In", "P", "In", "P", "P", "In", "Sc", "As", "In", "Sc", "In", "As", "Pd", "Sc", "Pd", "Pd", "Sc", "Ga", "Pd", "In", "Pd", "As", "Pd", "Pd", "Sc", "Sc", "Sc", "Pd", "Pd", "Ga", "Pd", "Ga", "Ga", "Pd", "Sc", "Sc", "Sc", "Pd", "Pd", "Pd", "Pd", "Pd", "Pd", "Ga", "Ga", "Ga", "Sc", "Sc", "Sc", "Pd", "Pd", "Pd", "Pd", "Pd", "Pd", "Ga", "Ga", "Ga"], "cartesian_positions_angstrom": [[0.524, 0.906, -16.718], [-5.802, 5.385, -16.745], [-2.31, 8.921, -16.697], [1.144, 3.452, -16.644], [-3.16, 6.362, -16.653], [-1.03, 4.825, -16.465], [-3.565, 3.623, -16.684], [-5.078, 8.287, -16.471], [-0.426, 7.248, -16.308], [2.171, 5.975, -16.198], [-1.133, 2.45, -15.478], [-3.871, 10.622, -15.352], [-4.859, 6.104, -14.581], [-7.118, 7.449, -14.453], [0.258, 5.188, -14.223], [2.423, 3.826, -14.255], [-1.065, 9.674, -14.363], [-2.159, 7.102, -14.196], [0.931, 7.872, -14.213], [-2.544, 4.456, -14.151], [3.029, 6.234, -13.56], [-4.72, 8.036, -12.979], [-0.535, 2.796, -12.842], [-7.349, 5.569, -12.434], [-2.6, 9.045, -12.481], [-3.938, 5.466, -12.012], [-0.368, 8.26, -12.047], [-0.911, 5.703, -11.786], [-6.769, 8.071, -11.722], [1.844, 7.335, -11.594], [2.084, 4.702, -11.481], [-4.229, 10.605, -9.762], [-2.093, 8.915, -9.774], [-4.185, 4.47, -9.574], [0.033, 4.477, -9.537], [-2.071, 2.831, -9.499], [-6.23, 8.789, -9.287], [-2.13, 7.582, -7.507], [4.196, 5.952, -7.504], [-0.056, 6.08, -7.437], [-4.152, 6.022, -7.442], [2.121, 7.448, -7.367], [-6.363, 7.342, -7.29], [-4.248, 4.501, -5.309], [-4.248, 10.502, -5.309], [0.0, 4.501, -5.309], [-2.124, 8.954, -5.309], [-6.372, 8.954, -5.309], [-2.124, 2.953, -5.309], [-4.248, 6.048, -3.186], [-2.124, 7.501, -3.186], [0.0, 0.047, -3.186], [-6.372, 7.501, -3.186], [0.0, 6.048, -3.186], [-2.124, 1.5, -3.186], [-4.248, 4.501, -1.062], [-4.248, 10.502, -1.062], [0.0, 4.501, -1.062], [-2.124, 8.954, -1.062], [-6.372, 8.954, -1.062], [-2.124, 2.953, -1.062], [-4.248, 6.048, 1.062], [-2.124, 7.501, 1.062], [0.0, 0.047, 1.062], [-6.372, 7.501, 1.062], [0.0, 6.048, 1.062], [-2.124, 1.5, 1.062], [-4.248, 4.501, 3.186], [-4.248, 10.502, 3.186], [0.0, 4.501, 3.186], [-2.124, 8.954, 3.186], [-6.372, 8.954, 3.186], [-2.124, 2.953, 3.186], [-4.248, 6.048, 5.309], [-2.124, 7.501, 5.309], [0.0, 0.047, 5.309], [-6.372, 7.501, 5.309], [0.0, 6.048, 5.309], [-2.124, 1.5, 5.309], [0.038, 4.339, 7.272], [-6.21, 8.956, 7.414], [-2.174, 2.924, 7.428], [-2.181, 9.011, 7.435], [-4.252, 4.513, 7.44], [-4.24, 10.659, 7.598], [0.009, 6.071, 9.132], [-6.354, 7.448, 9.462], [-4.212, 6.037, 9.602], [-2.09, 7.539, 9.581], [2.042, 7.564, 9.59], [-4.249, 12.014, 10.093], [-1.906, 3.287, 11.486], [0.326, 4.82, 11.504], [-3.228, 9.541, 11.632], [-0.49, 7.77, 11.683], [-6.494, 8.599, 11.728], [-4.388, 4.465, 11.762], [0.084, 1.022, 12.86], [2.282, 5.247, 13.476], [1.697, 7.831, 13.674], [-0.384, 5.996, 13.684], [-5.597, 6.093, 13.595], [-2.59, 7.289, 13.769], [-4.748, 8.722, 13.772], [-0.438, 3.424, 13.998], [-3.104, 4.7, 13.984], [-3.666, 11.008, 14.336], [-0.528, 8.207, 15.228], [-4.186, 6.802, 15.722], [-0.24, 1.275, 15.85], [-2.855, 9.102, 16.192], [-1.698, 5.803, 16.181], [3.306, 4.808, 16.521], [-2.226, 3.074, 16.231], [-5.962, 8.413, 16.272], [0.554, 4.043, 16.387], [1.218, 6.452, 16.047], [-4.465, 4.44, 16.296], [-6.675, 5.775, 16.53], [1.872, 4.339, 18.816], [0.257, 8.365, 18.126], [-5.135, 6.491, 18.558], [-4.356, 8.991, 18.609], [2.56, 6.933, 18.331], [-3.029, 4.909, 18.61], [-1.721, 9.958, 18.761], [1.034, 1.864, 18.348], [-0.27, 5.868, 18.597], [-0.97, 3.4, 18.458], [-2.362, 7.394, 18.715], [-3.788, 11.483, 18.805], [-1.446, 5.148, 21.041], [-3.094, 9.303, 21.171], [-0.259, 1.624, 20.969], [0.92, 4.054, 21.531], [-0.903, 7.818, 20.838], [-6.479, 5.919, 21.049], [3.456, 5.009, 21.042], [-2.558, 2.784, 20.44], [-3.681, 6.752, 20.938], [-4.458, 4.33, 20.92], [-5.849, 8.351, 20.846], [1.243, 6.386, 20.772]]}}], "notes_on_the_results": {"notes": ["at electron barriers under 0.10 eV the Fermi level is inside r²SCAN's own conduction band, whose electrons may hold the barrier up", "in all of its cells the two crystals have mixed, so the interface isn't abrupt: the barrier there is that of the mixed layer found, and not of the contact's own crystal and face, and the interface energy includes the heat of that reaction, as far as this thin cell and short search let it go", "the search could add or remove atoms at the chemical potentials given, as if from a reservoir, and the interface energy includes what that gained; had the two crystals been their only source, with pure elements left over or the alloy's proportions shifted, the same cells would give 1.06 J/m², or less if those elements reacted in turn"]}, "run_times": ["structure search with the learned potential PET-MAD, 3 runs (95 to 152 atoms): 636 to 871 s each on 16 vCPUs (AMD EPYC, Intel Xeon).", "r²SCAN relaxation in our DFT code, 3 runs (95 to 152 atoms): 103 to 646 s each on 16 vCPUs (Intel Xeon).", "r²SCAN single point in our DFT code (95 atoms): 319 s on 16 vCPUs (AMD EPYC).", "r²SCAN single point in our DFT code (152 atoms): 203 s on 16 vCPUs (Intel Xeon).", "r²SCAN single point in our DFT code (143 atoms): 139 s on 60 vCPUs (AMD EPYC)."]}